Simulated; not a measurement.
{"formula": "ScIrCl6", "space_group": "C2", "property": "spin–orbit splittings at the band edges", "method": {"name": "r²SCAN with spin–orbit coupling", "program": "dft", "known_error": "In our tests on 11 semiconductors with no atom heavier than tellurium, r²SCAN's split-off energies were typically 5% under the measured ones (in Carrier and Wei, arXiv:cond-mat/0403409), while its gaps are usually too narrow, and its spin splittings have had only one test against measurement (Sakano et al., arXiv:1205.3005)."}, "notes": ["The bands, and so the gap, were made self-consistent with spin–orbit coupling, with no atom moved.", "Coordinates of k are in the reciprocal axes of the conventional cell.", "The remaining notes are on the crystal's structure and ground state.", "In our tests on compounds of Rh, Ir, Pd, Pt or Au with oxygen or a halogen, the gap in r²SCAN+rVV10 was typically 30 to 50% narrower than HSE06's, which may itself be too wide.", "With spin–orbit coupling a gap in r²SCAN+rVV10 is usually too narrow, so it needn't be nearer the real one than the gap without."], "structure": {"cell": {"a": 6.063, "b": 10.476, "c": 6.187, "beta": 108.59}, "sites": [["Sc", "2a", 0, 0, 0], ["Ir", "2a", 0, 0.3328, 0], ["Cl", "4c", 0.2311, 0.1746, 0.2396], ["Cl", "4c", 0.2387, 0.3346, 0.7642], ["Cl", "4c", 0.237, 0.4896, 0.2375]], "relaxed_in": "r²SCAN+rVV10", "starting_structure": "a calculated one from the Open Quantum Materials Database"}, "values": {"r²SCAN_gap_without_the_coupling_eV": 2.41, "r²SCAN_gap_with_the_coupling_eV": 2.29, "valence_top_at": "near k = (0.31, 0.01, 0.37)", "conduction_bottom_at": "near k = (0.24, 0.79, 0.33)", "valence_spin_splitting_meV": 52, "conduction_spin_splitting_meV": 35}, "ground_state": {"method": "r²SCAN+rVV10", "program": "dft", "energy_above_hull_meV_per_atom": 18, "magnetic_order": "none"}, "notes_on_the_results": {"notes": ["Without the coupling, neither edge is a threefold level that lies clear of the other bands, so no split-off energy is given.", "Spins at the valence edge: the band's two branches lie 52 meV apart, with their spins roughly along [2 0 −3]. The edge is a valley away from the k-points at which time reversal makes them meet, so it has no linear coefficient. Of such points the band comes nearest to the edge at the zone-boundary point k = (0, 1, 0), 35 meV lower, near which its branches part by 2αk, with α of 0.13 eV Å along [3 0 −2] and next to nothing across it.", "Spins at the conduction edge: the band's two branches lie 35 meV apart. The edge is a valley away from the k-points at which time reversal makes them meet, so it has no linear coefficient. Of such points the band comes nearest to the edge at the zone-boundary point k = (0.5, 0.5, 0), 20 meV higher, near which its branches part by 2αk, with α of 0.08 eV Å roughly along [3 −1 0], under 0.05 roughly along [2 2 3], and next to nothing at right angles to both."]}, "run_times": {"this_property": ["r²SCAN single point, 2 runs (8 atoms): 4 s (60 k-points) and 12 s (6×6×6 k-mesh) on 4 vCPUs (AMD EPYC).", "r²SCAN single point with band energies, 3 runs (8 atoms, 60 k-points): from 6 s (bands at 15 k-points) to 14 s (bands at 42 k-points) on 4 vCPUs, summing to 33 s.", "r²SCAN+SOC single point with band energies (8 atoms, 60 k-points, with a search for the band edges over many further k-points): 32 s on 16 vCPUs (AMD EPYC).", "Together these used 12 vCPU-minutes."]}}